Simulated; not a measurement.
{"formula": "BaHfOS2", "space_group": "P4/mmm", "property": "Seebeck coefficient against doping and temperature", "of": {"carriers": "electrons"}, "method": {"name": "Boltzmann equation at a constant relaxation time, on HSE06's bands with spin–orbit coupling, as our own script fitted them to its levels and r²SCAN's", "program": "The DFT code and BoltzTraP2 26.3.1", "known_error": "In our only tests with gaps over 1 eV in r²SCAN, on three oxides and TiCoSb, whose gaps reach 2.2 eV, it fell short of all 14 measured coefficients, typically by a third."}, "notes": ["BoltzTraP2 interpolated the bands from 179 k-points that symmetry leaves distinct, and misses further points near the edges by about 2 meV.", "Each mass is that of one parabolic band with as many electrons and the same conductivity or Seebeck coefficient.", "The values without an axis are for grains of all orientations side by side.", "While one sign of carrier conducts, the coefficient depends on how the relaxation time changes with energy, and not on its length. The second set of values has scattering in proportion to the density of states, which in doped crystals missed measurements by more, nearly always falling short, and sometimes had the wrong sign.", "The highest power factor is sought among the dopings of 10¹⁷ to 10²¹ per cm³ that give the coefficient the carriers' own sign, and leave the Fermi level within 0.5 eV of the gap.", "Doping only moves the Fermi level in the static crystal's bands, which is crude at 10²¹ per cm³. Phonon drag and polarons are left out, and whether the crystal can be so doped or so heated isn't calculated.", "The remaining notes are on the crystal's structure and ground state.", "The gap in r²SCAN is typically 20 to 30% too narrow, by our tests."], "caution": "Some of these results are doubtful; see the notes after them.", "structure": {"cell": {"a": 5.128, "c": 4.062}, "sites": [["Ba", "1a", 0, 0, 0], ["Hf", "1d", 0.5, 0.5, 0.5], ["O", "1c", 0.5, 0.5, 0], ["S", "2e", 0, 0.5, 0.5]], "relaxed_in": "r²SCAN", "starting_structure": "a calculated one from the Alexandria database"}, "values": {"net_doping_per_cm3": [1e+18, 1e+19, 1e+20, 1e+21], "seebeck_coefficient_microvolt_per_K": {"300 K": [-389, -200, -63, null], "600 K": [-481, -286, -117, null], "900 K": [-537, -340, -160, null]}, "seebeck_coefficient_with_scattering_by_density_of_states_microvolt_per_K": {"300 K": [-337, -155, -37, null], "600 K": [-428, -235, -76, null], "900 K": [-480, -285, -110, null]}, "seebeck_coefficient_by_axis_microvolt_per_K": {"a": {"300 K": [-389, -200, -63, null], "600 K": [-481, -286, -117, null], "900 K": [-537, -341, -161, null]}, "c": {"300 K": [-388, -199, -62, null], "600 K": [-479, -284, -114, null], "900 K": [-531, -334, -151, null]}}, "conductivity_over_relaxation_time_1e18_per_ohm_m_s": {"300 K": [0.093, 0.92, 8.5, null], "600 K": [0.088, 0.88, 8.3, null], "900 K": [0.084, 0.84, 8.0, null]}, "conductivity_over_relaxation_time_by_axis_1e18_per_ohm_m_s": {"a": {"300 K": [0.13, 1.3, 12, null], "600 K": [0.13, 1.3, 12, null], "900 K": [0.12, 1.2, 11, null]}, "c": {"300 K": [0.013, 0.13, 1.2, null], "600 K": [0.013, 0.12, 1.2, null], "900 K": [0.012, 0.12, 1.1, null]}}, "fermi_level_above_the_conduction_band_bottom_eV": {"300 K": [-0.05, 0.02, 0.17, null], "600 K": [-0.16, -0.03, 0.15, null], "900 K": [-0.29, -0.11, 0.12, null]}, "conductivity_mass_in_electron_masses": {"300 K": [0.3, 0.31, 0.33, null], "600 K": [0.32, 0.32, 0.34, null], "900 K": [0.33, 0.34, 0.35, null]}, "seebeck_mass_in_electron_masses": {"300 K": [0.44, 0.44, 0.46, null], "600 K": [0.45, 0.45, 0.47, null], "900 K": [0.47, 0.47, 0.48, null]}, "highest_power_factor_over_relaxation_time_1e10_W_per_m_K2_s": {"300 K": 4.1, "600 K": 11, "900 K": 21}, "doping_at_that_power_factor_per_cm3": {"300 K": 3e+19, "600 K": 8e+19, "900 K": 2e+20}, "seebeck_coefficient_at_that_power_factor_microvolt_per_K": {"300 K": -129, "600 K": -131, "900 K": -126}, "gap_of_these_bands_eV": 2.02}, "ground_state": {"method": "r²SCAN", "program": "dft", "energy_above_hull_meV_per_atom": 89, "magnetic_order": "none"}, "notes_on_the_results": {"notes": ["The bands are r²SCAN's, corrected by a fit to HSE06's own levels at 80 k-points. Near the edges the fit misses a point that is left out of it by about 14 meV, on average.", "The bands have a gap of 2.02 eV, against a gap of 1.51 eV in r²SCAN with spin–orbit coupling.", "Within 0.3 eV of their bottom, the conduction bands have minima at Γ (one valley). Near the valence band's top the fit misses one of HSE06's own levels by 57 meV.", "A null Seebeck coefficient at one doping is where the Fermi level would lie over 0.5 eV beyond the gap, which wasn't calculated."]}, "run_times": {"this_property": ["r²SCAN+SOC single point with band energies, 3 runs (5 atoms, 96 k-points): from 6 s (bands at 7 k-points) to 12 s (bands at 48 k-points) on 4 vCPUs (AMD EPYC), summing to 26 s.", "r²SCAN+SOC single point with band energies, 2 runs (5 atoms, 96 k-points): 6 s (bands at 64 k-points) and 11 s (bands at 143 k-points) on 16 vCPUs (Intel Xeon).", "Gaussian-process model of a hybrid's correction to the bands, 4 runs: 1 s each on 4 vCPUs (AMD EPYC), summing to 4 s.", "HSE06+SOC single point with band energies, 3 runs (5 atoms, 54 k-points, light settings): from 23 s (bands at 28 k-points) to 53 s (bands at 20 k-points) on 16 vCPUs, summing to 1.8 min.", "BoltzTraP2, band interpolation and Boltzmann transport (5 atoms, 6 bands, 179 irreducible k-points): 5 s on 4 vCPUs (AMD EPYC).", "BoltzTraP2, band interpolation and search for valleys (5 atoms, 6 bands, 179 irreducible k-points): 3 s on 4 vCPUs (AMD EPYC).", "Together these used 35 vCPU-minutes."]}}